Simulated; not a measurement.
{"formula": "V(CO3)2", "space_group": "I-42d", "property": "Bader charges", "method": {"name": "r²SCAN+U (U = 1 eV on V), with Bader's analysis of the density", "program": "our DFT code", "known_error": "In our tests on over 100 crystals, our DFT code's and VASP's mean charges of an element differed by 0.01 e in the median, and by about 0.3 e at most, in perchlorates, where our DFT code's match a calculation with all the electrons."}, "notes": ["A Bader charge is not an oxidation state: in a salt it's usually smaller, and in an alloy it also counts how the atoms share the space.", "Our own script averages the atoms' charges, and gives any maximum of the density on a bond between two like atoms of a non-metal or metalloid to those atoms.", "The remaining notes are on the crystal's structure and ground state.", "r²SCAN+U can choose the wrong magnetic order, or give one to a crystal that really has none.", "A U can give moments to a compound with one d electron that really has none, as it does the metal SrVO₃, and VO₂, whose ions really pair."], "caution": "The crystal's structure or ground state is in some doubt; see the notes after the results.", "structure": {"cell": {"a": 9.779, "c": 8.969}, "sites": [["V", "8d", 0.2134, 0.25, 0.125], ["C", "16e", 0.0507, 0.202, 0.8488], ["O", "16e", 0.0673, 0.7009, 0.462], ["O", "16e", 0.0648, 0.2043, 0.9895], ["O", "16e", 0.1554, 0.1961, 0.7626]], "relaxed_in": "r²SCAN+U (U = 1 eV on V)", "starting_structure": "a calculated one from the Alexandria database"}, "values": {"mean_charges_e": {"V": 2.32, "C": 2.43, "O": -1.2}, "mean_basin_volumes_Å3": {"V": 6.8, "C": 3.4, "O": 14.3}}, "ground_state": {"method": "r²SCAN+U", "program": "our DFT code", "energy_above_hull_meV_per_atom": 73, "magnetic_order": "antiferromagnetic"}, "notes_on_the_results": {"notes": ["The basins leave out 8% of the cell, where the density is under 0.001 electrons per bohr³.", "The remaining notes are on the crystal's structure and ground state.", "Another structure of this formula, one from the Materials Project in space group P2_1/c, lies 20 meV per atom below the crystal."]}, "run_times": {"this_property": ["Our DFT code, r²SCAN+U single point with Bader charges (36 atoms, 5×5×5 k-mesh, spin-polarised): 3.1 min on 16 vCPUs (Intel Xeon)."]}}